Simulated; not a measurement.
{"formula": "Cs6H3Br2Cl", "space_group": "C2/m", "property": "refractive index and optical absorption", "method": {"name": "r²SCAN+rVV10 by independent particles, moved to HSE06's gap, without excitons, local fields, phonons or spin–orbit coupling", "program": "dft", "known_error": "In our tests on 54 crystals with direct gaps over 1.2 eV, it missed the refractive index measured below the gap by 3% on average, while Abbe numbers were about a quarter too high, and absorption near the edge was often only half the measured."}, "notes": ["The onsets rest on HSE06's gap, which is too narrow in such halides, and leave out excitons, which lower a real edge and so take back part of that error. In our tests on five, that gap lay from 1.5 eV under the measured edge of absorption to 0.3 above it.", "Coordinates of k are in the reciprocal axes of the conventional cell.", "The remaining notes are on the crystal's structure and ground state.", "The gap in r²SCAN+rVV10 is typically 20 to 30% too narrow, by our tests."], "values": {"refractive_index_at_long_wavelengths": 1.65, "electronic_permittivity": 2.71, "refractive_index_at_589_nm": 1.68, "refractive_index_at_589_nm_by_polarisation": {"along b": 1.67, "at 48° from a": 1.68, "at 34° from c": 1.69}, "birefringence_at_long_wavelengths": 0.008, "birefringence_at_589_nm": 0.01, "abbe_number": 27, "onset_of_direct_absorption_at_1_per_μm_eV": 4.3, "onset_above_band_gap_eV": 0.2, "onset_of_direct_absorption_at_10_per_μm_eV": 4.64, "direct_absorption_at_589_nm_per_μm": 0, "efficiency_of_an_ideal_solar_cell_0.5_μm_thick_by_direct_absorption_percent": 0.0}, "structure": {"cell": {"a": 20.791, "b": 4.737, "c": 9.558, "beta": 103.92}, "sites": [["Cs", "4i", 0.1578, 0, 0.1057], ["Cs", "4i", 0.1717, 0, 0.5609], ["Cs", "4i", 0.4919, 0, 0.7593], ["H", "2a", 0, 0, 0], ["H", "4i", 0.3331, 0, 0.664], ["Br", "4i", 0.3332, 0, 0.1659], ["Cl", "2c", 0, 0, 0.5]], "relaxed_in": "r²SCAN+rVV10", "starting_structure": "a calculated one from the Alexandria database"}, "ground_state": {"method": "r²SCAN+rVV10", "program": "dft", "energy_above_hull_meV_per_atom": 38, "magnetic_order": "none"}, "notes_on_the_results": {"notes": ["Every transition is moved up by 0.72 eV, which makes the least direct gap 4.16 eV, as in HSE06. The band gap in HSE06 is 4.09 eV, and without phonons nothing is absorbed between the two.", "The transition across r²SCAN+rVV10's least direct gap, at the zone-boundary point k = (1, 0, −0.5), is forbidden or nearly so: its Kane energy 2|p|²/m is under 0.01 eV. The first transition at that point whose mean Kane energy is 1 eV or more lies 0.09 eV higher.", "Some polarisation reaches 1 per μm at 4.25 eV, and at 4.49 eV all of them do, a spread of 0.23 eV. The first polarisation lies at 35° from c and the last at 50° from a, 89° apart.", "Up to 11 eV, the mean ε₂, smoothed by 0.1 eV, has peaks of 1.6 at 5.2 eV, 3.5 at 7.2 eV, 2.2 at 8.2 eV and 1.9 at 9.2 eV."]}, "run_times": {"this_property": ["HSE06 single point with band energies (12 atoms, 15 k-points, bands at 8 k-points): 21 s on 16 vCPUs (Intel Xeon).", "r²SCAN+rVV10 single point with independent-particle optics (12 atoms, 36 k-points, 116 bands, k·p interpolation between the k-points): 55 s on 4 vCPUs (Intel Xeon).", "r²SCAN+rVV10 single point with independent-particle optics (12 atoms, 36 k-points, 1 k-point for the optics, 31 empty bands): 39 s on 4 vCPUs (Intel Xeon).", "Together these used 12 vCPU-minutes."]}}